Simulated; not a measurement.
{"formula": "SrLuCuS3", "space_group": "Cmcm", "property": "self-trapping of a carrier as a small polaron", "of": {"carrier": "hole"}, "method": {"name": "r²SCAN supercell at one k-point, searched from several distortions in PBEsol, with the carrier's self-interaction avoided by taking its energy from an orbital of the distorted, neutral cell and its forces from a run with a twentieth of it", "program": "VASP 6.6.1, with our DFT code for the permittivities", "known_error": "In 34 cases in oxides and halides, of which only three were free holes, it agreed with measurement on whether a carrier traps itself."}, "notes": ["A starting distortion around a single atom was calculated for Cu and S, and for no other element.", "Only a few of the crystal's bonds and sites were distorted, so a trap elsewhere isn't ruled out.", "The remaining notes are on the crystal's structure and ground state.", "r²SCAN puts Cu's and Ag's filled d levels too high, so such a compound's gap is typically 0.6 to 1.1 eV too narrow, and can close."], "values": {"trapping_energy_eV": 0.0}, "structure": {"cell": {"a": 3.889, "b": 12.977, "c": 10.01}, "sites": [["Sr", "4c", 0, 0.2518, 0.25], ["Lu", "4a", 0, 0, 0], ["Cu", "4c", 0, 0.5283, 0.25], ["S", "4c", 0, 0.9256, 0.25], ["S", "8f", 0, 0.3653, 0.5648]], "relaxed_in": "r²SCAN", "starting_structure": "a measured one from the Crystallography Open Database"}, "ground_state": {"method": "r²SCAN", "program": "our DFT code", "energy_above_hull_meV_per_atom": 0, "magnetic_order": "none"}, "notes_on_the_results": {"notes": ["The supercell has 60 atoms, and its images lie 10.0 Å apart. In that cell, at one mean-value k-point, away from Γ, VASP relaxed six starting distortions with PBEsol, in which none bound the hole, and then the likeliest of them with r²SCAN. In r²SCAN, at that k-point, the undistorted cell's highest filled orbital is 54% on Cu and 41% on S, counting only what lies within spheres about the atoms.", "No self-trapped hole was found. From the likeliest starting structure it spread too far to count as localised in both functionals, even when the forces that it exerts on the atoms were artificially increased. So the trapping energy is given as 0. A large polaron, wider than the cell, isn't ruled out.", "The remaining notes are on the crystal's structure and ground state.", "An estimate puts this formula's other structure higher. It rests on a stored DFT result in our DFT code's r²SCAN+rVV10, shifted by a fit to the scale of our DFT code's r²SCAN. Only the shift depends on a structure that a learned potential relaxed."]}, "run_times": {"this_property": ["Our DFT code, r²SCAN single point (12 atoms, 48 k-points): 11 s on 4 vCPUs (Intel Xeon).", "Our DFT code, r²SCAN DFPT Γ-point phonons, permittivity and Born charges with their ground state (12 atoms, 81 k-points, further k-points of its own for the field's response): 51 s on 16 vCPUs (AMD EPYC).", "pydefect, finite-size charge corrections, 3 runs: 3 to 4 s each on 4 vCPUs (Intel Xeon), summing to 11 s."]}}